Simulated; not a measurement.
{"formula": "ZnAlF5", "space_group": "Immm", "property": "effective masses", "method": {"name": "r²SCAN without spin–orbit coupling or phonons, as the bare bands' conductivity masses, averaged over each edge's carriers at 300 K", "program": "The DFT code and BoltzTraP2 26.3.1", "known_error": "We have no test on bands as narrow as its holes', whose masses depend strongly on the functional, and whose real carriers often hop as small polarons, while in our tests the electrons' masses of 12 semiconductors were 8% off HSE06's."}, "notes": ["A carrier's mass is the harmonic mean over directions.", "The distance to the next band is the least at one k-point, among the states within 0.1 eV of the edge.", "Values are capped at 50 mₑ. A heavier mass is only rough, and the interpolation's noise can make it far too light.", "Coordinates of k are in the reciprocal axes of the conventional cell.", "The remaining notes are on the crystal's structure and ground state.", "The gap of a halide in r²SCAN is typically 25 to 35% too narrow, by our tests."], "structure": {"cell": {"a": 3.538, "b": 6.165, "c": 7.375}, "sites": [["Zn", "2a", 0, 0, 0], ["Al", "2c", 0.5, 0.5, 0], ["F", "2d", 0.5, 0, 0.5], ["F", "4h", 0, 0.2946, 0.5], ["F", "4i", 0, 0, 0.2572]], "relaxed_in": "r²SCAN", "starting_structure": "a calculated one, made by putting other elements into a structure from the Materials Project or the Crystallography Open Database and relaxing it with the learned potential PET-OMat"}, "values": {"electron_mass_mₑ": 0.58, "electron_masses_by_direction_mₑ": {"along a": 0.54, "along c": 0.59, "along b": 0.61}, "electron_density_of_states_mass_mₑ": 0.57, "effective_density_of_conduction_states_at_300_K_per_cm3": 1.1e+19, "conduction_bottom_at": "Γ", "distance_to_the_next_conduction_band_eV": 4.77, "hole_mass_mₑ": 6.4, "hole_masses_by_direction_mₑ": {"along a": 3.5, "along b": 6.0, "along c": "over 50"}, "hole_density_of_states_mass_mₑ": 10, "effective_density_of_valence_states_at_300_K_per_cm3": 8.4e+20, "valence_top_at": "zone-boundary point k = (0.5, 0.5, 0)", "distance_to_the_next_valence_band_eV": 0.26}, "ground_state": {"method": "r²SCAN", "program": "dft", "energy_above_hull_meV_per_atom": 43, "magnetic_order": "none"}, "notes_on_the_results": {"notes": ["Holes, whose edge lies at the zone-boundary point k = (0.5, 0.5, 0): 3.47 mₑ along a, 6.00 along b and 87 along c, with a harmonic mean of 6.44. Their density-of-states mass, with all bands and valleys, is 10.4 mₑ. At the edge's own wavevector, the next band lies 0.33 eV lower. Among the states within 0.1 eV of the edge, that vertical distance falls to about 0.26 eV."]}, "run_times": {"this_property": ["r²SCAN single point with band energies, 5 runs (7 atoms, 144 k-points): from 6 s (bands at 77 k-points) to 12 s (bands at 320 k-points) on 4 vCPUs (AMD EPYC), summing to 46 s.", "BoltzTraP2, band interpolation and Boltzmann transport (7 atoms, 4 bands, 457 irreducible k-points): 9 s on 4 vCPUs (Intel Xeon).", "Together these used 3.7 vCPU-minutes."]}}